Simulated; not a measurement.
{"formula": "KBa2ReO6", "space_group": "P2_1/c", "property": "Bader charges", "method": {"name": "r²SCAN, with Bader's analysis of the density", "program": "our DFT code", "known_error": "In our tests on over 100 crystals, our DFT code's and VASP's mean charges of an element differed by 0.01 e in the median, and by about 0.3 e at most, in perchlorates, where our DFT code's match a calculation with all the electrons."}, "notes": ["A Bader charge is not an oxidation state: in a salt it's usually smaller, and in an alloy it also counts how the atoms share the space.", "Our own script averages the atoms' charges, and gives any maximum of the density on a bond between two like atoms of a non-metal or metalloid to those atoms.", "The values leave out spin–orbit coupling.", "The remaining notes are on the crystal's structure and ground state.", "The gap in r²SCAN is typically 20 to 30% too narrow, by our tests."], "structure": {"cell": {"a": 6.038, "b": 6.267, "c": 10.525, "beta": 125.02}, "sites": [["K", "2a", 0, 0, 0], ["Ba", "4e", 0.2365, 0.0474, 0.7469], ["Re", "2d", 0.5, 0, 0.5], ["O", "4e", 0.2099, 0.1667, 0.4637], ["O", "4e", 0.2853, 0.747, 0.9459], ["O", "4e", 0.3767, 0.0369, 0.2919]], "relaxed_in": "r²SCAN", "starting_structure": "a calculated one from the Alexandria database"}, "values": {"mean_charges_e": {"K": 0.83, "Ba": 1.63, "Re": 3.11, "O": -1.2}, "mean_basin_volumes_Å3": {"K": 16.8, "Ba": 24.4, "Re": 8.5, "O": 14.8}}, "ground_state": {"method": "r²SCAN", "program": "our DFT code", "energy_above_hull_meV_per_atom": 0, "magnetic_order": "none"}, "run_times": {"this_property": ["Our DFT code, r²SCAN single point with Bader charges (20 atoms, 120 k-points): 11 s on 16 vCPUs (Intel Xeon)."]}}